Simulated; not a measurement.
{"material": "amorphous Ti₇₄Ba₂₆ oxide", "nominal_atomic_percent": {"Ba": 9.49, "O": 63.5, "Ti": 27.01}, "how_its_cells_were_made": "The learned potential PET-MAD-S 1.6 cooled 6 melts of about 100 atoms (starting temperature 3400 to 3900 K) at 74 to 87 K/ps, with its pressure corrected to DFT's, to 45% of their starting temperature, and then to 300 K in a few ps. VASP, in r²SCAN+rVV10 without spin, then relaxed each glass's atoms and volume at 0 K. Springs kept the hot anions from pairing. So fast a quench leaves more disorder than a real glass has, and the composition may really crystallise or unmix.", "cell": "Number 2 of 6. One cell's values scatter about the glass's.", "atoms_in_the_cell": {"Ba": 10, "O": 64, "Ti": 27}, "structure": {"method": "A learned potential's quench, last relaxed in r²SCAN+rVV10 by our DFT code.", "cubic_cell_side_angstrom": 11.099, "positions_angstrom": {"Ba": [[9.47, 10.91, 1.95], [8.42, 2.24, 8.76], [3.03, 9.35, 3.52], [10.74, 5.63, 7.02], [7.99, 7.61, 3.75], [3.53, 6.64, 6.58], [9.79, 3.9, 3.05], [2.4, 1.6, 1.77], [4.36, 3.36, 9.08], [0.04, 0.28, 10.07]], "O": [[7.36, 3.46, 1.84], [3.98, 10.18, 0.98], [2.1, 1.29, 7.17], [3.22, 5.46, 2.43], [7.02, 4.11, 5.18], [1.4, 3.89, 2.62], [6.39, 0.5, 1.78], [8.66, 4.57, 7.73], [7.81, 6.72, 6.4], [1.0, 10.1, 1.66], [4.52, 2.12, 6.21], [1.4, 10.82, 5.06], [4.44, 7.35, 4.21], [4.52, 1.52, 11.08], [5.82, 8.48, 7.53], [10.06, 8.26, 1.22], [6.41, 3.24, 7.51], [0.96, 9.93, 7.8], [10.69, 1.52, 3.61], [2.5, 0.54, 9.7], [7.53, 7.81, 9.35], [4.02, 6.8, 9.42], [10.06, 6.85, 9.77], [0.96, 8.93, 10.34], [5.75, 5.72, 7.79], [4.8, 3.09, 2.07], [1.41, 8.06, 5.67], [10.18, 0.04, 6.04], [10.11, 6.1, 4.37], [7.63, 9.0, 0.71], [6.27, 5.57, 10.47], [9.95, 8.35, 7.29], [1.64, 5.54, 4.89], [1.22, 7.41, 2.67], [7.49, 10.44, 8.1], [2.2, 4.25, 7.58], [6.23, 0.17, 5.78], [8.14, 1.71, 6.25], [1.94, 4.03, 10.99], [4.19, 0.5, 3.91], [6.35, 2.1, 3.99], [5.91, 9.53, 3.13], [8.35, 0.44, 10.65], [4.36, 4.33, 4.45], [11.08, 2.89, 6.19], [11.03, 5.16, 0.97], [1.36, 7.19, 8.48], [10.95, 2.21, 0.73], [5.07, 7.74, 1.37], [0.11, 2.86, 9.1], [2.17, 2.33, 4.63], [9.14, 3.97, 10.66], [2.08, 7.02, 0.36], [8.04, 11.08, 3.96], [6.59, 3.02, 10.58], [4.85, 0.33, 8.53], [5.84, 9.99, 10.43], [3.36, 9.33, 9.17], [3.73, 10.38, 6.47], [7.86, 9.22, 5.81], [10.49, 8.8, 4.42], [8.31, 6.17, 0.96], [9.53, 9.36, 9.83], [6.3, 5.62, 2.93]], "Ti": [[6.43, 2.31, 5.91], [10.82, 8.27, 8.96], [0.25, 9.51, 5.9], [4.17, 10.95, 10.38], [0.44, 7.16, 4.26], [5.85, 3.88, 3.48], [5.6, 10.31, 7.33], [11.02, 3.67, 10.86], [0.75, 8.44, 1.1], [7.2, 4.91, 6.88], [6.09, 0.19, 3.64], [2.62, 10.65, 8.02], [4.71, 6.51, 2.72], [0.34, 1.34, 5.13], [5.98, 2.17, 1.01], [5.75, 9.41, 1.22], [1.74, 5.27, 1.17], [2.49, 7.75, 9.77], [7.72, 10.05, 9.98], [5.85, 6.79, 9.25], [7.87, 8.24, 7.31], [1.19, 2.84, 7.58], [2.52, 4.29, 3.99], [8.83, 7.56, 11.06], [8.31, 11.04, 5.72], [3.34, 1.08, 5.48], [7.57, 4.5, 0.28]]}}, "density": {"method": "The volume that VASP's r²SCAN+rVV10 gave after the learned potential's quench.", "known_error": "It was 4% from the measured density (root mean square) in 45 oxide glasses and dense films.", "g_per_cm3": 4.48}, "thermal_conductivity": {"method": "Calculated by the harmonic theory of Allen and Feldman, in r²SCAN+rVV10 without spin, by our plane-wave PAW DFT code. That relaxed the cell's atoms again at its volume, to 0.003 eV/Å, and found its force constants by perturbation theory, at 500 eV and Γ. They were interpolated to 4×4×4 wavevectors, with the long-ranged forces of the Born charges. A mode's diffusivity sums its couplings to the others by the heat flux, and we gave that sum's delta function a Gaussian's standard deviation of 1.1 meV, which is four spacings of the lower half of the modes. The modes have Bose–Einstein statistics, and the structure is frozen at every temperature. Anharmonicity, the long free paths of sound waves, any electrons' heat and a film's interfaces are left out.", "known_error": "It usually reads low, and it failed its check on films. For about 55 bulk oxide glasses at room temperature, it gave a median 0.8 of the measured value, and 0.65 to 1.1 for eight in ten. About a quarter of those were measured as diffusivities, which we multiplied by our own heat capacities. For 19 oxide and nitride films the median was 0.8 too, but that range was 0.5 to 1.6, and it predicted the changes between one laboratory's films no better than assuming none. In–Zn and In–Ga–Zn oxides read 0.45 to 0.75, and no oxide of Hf or Zr could be checked. Other temperatures are nearly unchecked, and the cold values can be much lower still, as Si₃N₄'s was at 100 K.", "at_300_k_w_per_m_k": 0.802, "along_x_y_and_z_at_300_k_w_per_m_k": [0.821, 0.815, 0.769], "by_temperature_w_per_m_k": {"100 K": 0.394, "150 K": 0.548, "200 K": 0.661, "250 K": 0.743, "300 K": 0.802, "400 K": 0.877, "500 K": 0.919, "600 K": 0.945}}, "dielectric_response": {"method": "Perturbation theory in r²SCAN+rVV10 by our DFT code, on a shifted 2×2×2 mesh, with the ions' part from the harmonic modes at Γ. One soft mode can dominate that part in a cell.", "known_error": "These weren't themselves checked against measurements. In 356 oxide cells both constants were a median 2% above those of a method in VASP, whose static constant erred by about 25% against measured oxides. That one was 1.6 to 1.8 times too high for five of nine films with much La or Zr, and only 0.4 to 0.6 of the four highest measured constants, those of Nb₂O₅, SrTa₂O₆, LaLuO₃ and a bismuth borate.", "electronic_dielectric_constant": 4.5, "static_dielectric_constant": 26.9, "mean_born_charges_e": {"Ba": 2.91, "O": -2.45, "Ti": 4.74}}, "run_times": ["r²SCAN+rVV10 relaxation, perturbation theory with a field and Allen–Feldman sums in our DFT code (101 atoms): 607 s on 16 vCPUs (AMD EPYC)."]}